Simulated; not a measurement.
{"formula": "HfPdPt2", "space_group": "P4/mmm", "property": "plasma frequency and Fermi velocity", "method": {"name": "r²SCAN", "program": "The DFT code and BoltzTraP2 26.3.1", "known_error": "In our tests on 28 metals, its plasma frequencies missed the measured ones by 13% in the median and were mostly too high, most of all in the magnets Fe and FeSn, at 1.7 and 2.6 times the measured."}, "notes": ["BoltzTraP2 interpolated the bands from 294 irreducible k-points. The sums over the Fermi surface are at 300 K, without spin–orbit coupling. The plasma frequency is Drude's, unscreened. All electrons are taken to have one mean free path λ, which isn't calculated. Correlations that make electrons heavier are left out."], "structure": {"cell": {"a": 4.01, "c": 3.973}, "sites": [["Hf", "1a", 0, 0, 0], ["Pd", "1c", 0.5, 0.5, 0], ["Pt", "2e", 0, 0.5, 0.5]], "relaxed_in": "r²SCAN", "starting_structure": "a calculated one from the Open Quantum Materials Database"}, "values": {"plasma_frequency_eV": 2.51, "rms_fermi_velocity_1e5_m_per_s": 6.87, "resistivity_times_mean_free_path_1e-16_ohm_m2": 63.3, "lowest_plasma_frequency_eV": 2.46, "highest_plasma_frequency_eV": 2.59, "resistivity_times_mean_free_path_along_best_axis_1e-16_ohm_m2": 56.0, "resistivity_times_mean_free_path_along_worst_axis_1e-16_ohm_m2": 67.7}, "ground_state": {"method": "r²SCAN", "program": "dft", "energy_above_hull_meV_per_atom": 0, "magnetic_order": "none"}, "notes_on_the_results": {"notes": ["The plasma frequency is 2.46 eV in the ab plane and 2.59 along c, with a root mean square of 2.51. On their own k-mesh, these sums have 0.081 states per eV and atom at the Fermi level.", "The resistivity times λ is 67.7 × 10⁻¹⁶ Ω m² in the ab plane and 56.0 along c, with a harmonic mean of 63.3."]}, "run_times": {"this_property": ["r²SCAN single point with band energies, 3 runs (4 atoms, 686 k-points): from 10 s (bands at 115 k-points) to 16 s (bands at 320 k-points) on 4 vCPUs (AMD EPYC), summing to 41 s.", "BoltzTraP2, band interpolation and Boltzmann transport, 2 runs (4 atoms, 3 bands): 7 s (115 irreducible k-points) and 8 s (294 irreducible k-points) on 4 vCPUs (Intel Xeon).", "Together these used 3.7 vCPU-minutes."]}}